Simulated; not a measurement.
{"material": "amorphous La₀.₆Zr₀.₄O₁.₄₆N₀.₁₆ on GaN", "family": "amorphous insulators on GaN and silicon carbide", "design": {"channel": "GaN", "host": "La", "guest": "Zr", "share": 0.4, "nitrogen": 0.1}, "what": "one periodic stack of amorphous La₀.₆Zr₀.₄O₁.₄₆N₀.₁₆ and GaN(0001), with two interfaces", "formula": "Ga120La23Zr15H18N127O63", "method": "Quenched from the melt with the learned potential PET-MAD, and partly relaxed in r²SCAN with the channel's inner planes held. The barriers use this stack's line-up, HSE06 edges for the channel, and dielectric-dependent PBE0 edges for the vibrating glass. The channel is two mirrored halves, whose backs are capped with hydrogen and face each other across a gap.", "check_against_measurements": {"summary": "Barriers for holes were compared with 18 photoemission values from three groups, mostly of simple oxides on GaN. A change of insulator within one group's values was 0.63 eV off, against 1.03 eV for predicting no change, but among the metal oxides alone it was hardly better than predicting no change. Barriers for electrons failed the same check (1.6 eV off, no better than no change), and oxynitrides, the interface's own dipole and the other properties are unchecked.", "properties": {"barrier for holes": {"bar": "missed, with an error in a change of 0.63 eV, where 0.5 was allowed and predicting no change gives 1.03", "least_change_taken_as_resolved": "0.65 eV"}}, "failed": {"barrier for electrons": "an error in a change of 1.63 eV, against a bar of 0.50 and 1.60 for predicting no change"}}, "known_limit": "Against 12 measured cases on GaN and SiC, ten of this method's conduction edges were within about 0.8 eV, as often high as low. MgO's was about 3 eV too low, and that of an oxide of Al and Ti 1.5 eV too high. So a change in the barrier for electrons between insulators was no better than predicting none.", "caveats": ["By our own rule, a cell is partly crystallised if its cations' strongest Bragg peak is over half a perfect crystal's. Glassy ones have 0.15 to 0.4 of it, and some lie between.", "The hybrid's gaps of these glasses can miss those of real films by about 2 eV either way. Silica's is 9.9 eV against a measured 8.9 (Afanas'ev and Stesmans, 2000), and MgO's barriers on GaN are 2.3 eV for holes and 0.1 for electrons, against a measured 1.2 and 2.8 (Supardan and colleagues, 2019)."], "against_photoemission": "This very pair wasn't compared. In the check's La₂O₃ on GaN, the barrier for holes is 0.97 eV below one group's measured value. Nitrogen moves the valence edge, and this design may miss by another amount.", "quench_ps": 13.8, "partly_crystallised": false, "strongest_bragg_peak_of_the_cations": 0.231, "barriers_ev": {"electrons": 1.047, "holes": 0.416}, "r2scan_gap_at_one_k_point_ev": 2.381, "largest_force_left_ev_angstrom": 0.217, "structure_from_learned_potential": {"lattice_angstrom": [[9.567, 5.524, 0.0], [-9.567, 5.524, 0.0], [0.0, 0.0, 46.738]], "sites_fractional": [["Ga", 0.0164, 0.5026, 0.6013], ["Ga", 0.1613, 0.8351, 0.5979], ["Ga", 0.9982, 0.0003, 0.6007], ["Ga", 0.1642, 0.3543, 0.6013], ["Ga", 0.3139, 0.6499, 0.6002], ["Ga", 0.329, 0.1683, 0.6016], ["Ga", 0.5003, 0.5043, 0.5985], ["Ga", 0.662, 0.8336, 0.5992], ["Ga", 0.4911, 0.9957, 0.6014], ["Ga", 0.6724, 0.3328, 0.5997], ["Ga", 0.829, 0.6673, 0.6025], ["Ga", 0.8282, 0.1638, 0.5975], ["N", 0.1647, 0.6744, 0.5846], ["N", 0.3289, 0.0033, 0.5865], ["N", 0.1637, 0.1762, 0.5896], ["N", 0.3364, 0.4996, 0.5845], ["N", 0.4881, 0.8255, 0.5883], ["N", 0.5016, 0.3342, 0.5883], ["N", 0.6672, 0.6688, 0.5861], ["N", 0.8311, 0.998, 0.5861], ["N", 0.6593, 0.1606, 0.586], ["N", 0.8417, 0.5041, 0.5892], ["N", 0.9939, 0.8333, 0.5866], ["N", 0.9913, 0.3288, 0.585], ["Ga", 0.1665, 0.6675, 0.5438], ["Ga", 0.3332, 0.0006, 0.5448], ["Ga", 0.1664, 0.1686, 0.5459], ["Ga", 0.3336, 0.4999, 0.5437], ["Ga", 0.4977, 0.832, 0.5455], ["Ga", 0.5, 0.3331, 0.5453], ["Ga", 0.6674, 0.6671, 0.5445], ["Ga", 0.8335, 0.9996, 0.5444], ["Ga", 0.6654, 0.1656, 0.5444], ["Ga", 0.8357, 0.5014, 0.5459], ["Ga", 0.9986, 0.8329, 0.5447], ["Ga", 0.9994, 0.3331, 0.544], ["N", 0.0, 0.5, 0.531], ["N", 0.1667, 0.8333, 0.531], ["N", 0.0, 0.0, 0.531], ["N", 0.1667, 0.3333, 0.531], ["N", 0.3333, 0.6667, 0.531], ["N", 0.3333, 0.1667, 0.531], ["N", 0.5, 0.5, 0.531], ["N", 0.6667, 0.8333, 0.531], ["N", 0.5, 0.0, 0.531], ["N", 0.6667, 0.3333, 0.531], ["N", 0.8333, 0.6667, 0.531], ["N", 0.8333, 0.1667, 0.531], ["Ga", 0.0, 0.5, 0.4892], ["Ga", 0.1667, 0.8333, 0.4892], ["Ga", 0.0, 0.0, 0.4892], ["Ga", 0.1667, 0.3333, 0.4892], ["Ga", 0.3333, 0.6667, 0.4892], ["Ga", 0.3333, 0.1667, 0.4892], ["Ga", 0.5, 0.5, 0.4892], ["Ga", 0.6667, 0.8333, 0.4892], ["Ga", 0.5, 0.0, 0.4892], ["Ga", 0.6667, 0.3333, 0.4892], ["Ga", 0.8333, 0.6667, 0.4892], ["Ga", 0.8333, 0.1667, 0.4892], ["N", 0.1667, 0.6667, 0.4755], ["N", 0.3333, 1.0, 0.4755], ["N", 0.1667, 0.1667, 0.4755], ["N", 0.3333, 0.5, 0.4755], ["N", 0.5, 0.8333, 0.4755], ["N", 0.5, 0.3333, 0.4755], ["N", 0.6667, 0.6667, 0.4755], ["N", 0.8333, 1.0, 0.4755], ["N", 0.6667, 0.1667, 0.4755], ["N", 0.8333, 0.5, 0.4755], ["N", 0.0, 0.8333, 0.4755], ["N", 1.0, 0.3333, 0.4755], ["Ga", 0.1667, 0.6667, 0.4336], ["Ga", 0.3333, 1.0, 0.4336], ["Ga", 0.1667, 0.1667, 0.4336], ["Ga", 0.3333, 0.5, 0.4336], ["Ga", 0.5, 0.8333, 0.4336], ["Ga", 0.5, 0.3333, 0.4336], ["Ga", 0.6667, 0.6667, 0.4336], ["Ga", 0.8333, 1.0, 0.4336], ["Ga", 0.6667, 0.1667, 0.4336], ["Ga", 0.8333, 0.5, 0.4336], ["Ga", 0.0, 0.8333, 0.4336], ["Ga", 1.0, 0.3333, 0.4336], ["N", 0.0, 0.5, 0.4199], ["N", 0.1667, 0.8333, 0.4199], ["N", 0.0, 0.0, 0.4199], ["N", 0.1667, 0.3333, 0.4199], ["N", 0.3333, 0.6667, 0.4199], ["N", 0.3333, 0.1667, 0.4199], ["N", 0.5, 0.5, 0.4199], ["N", 0.6667, 0.8333, 0.4199], ["N", 0.5, 0.0, 0.4199], ["N", 0.6667, 0.3333, 0.4199], ["N", 0.8333, 0.6667, 0.4199], ["N", 0.8333, 0.1667, 0.4199], ["Ga", 0.0, 0.5, 0.378], ["Ga", 0.1667, 0.8333, 0.378], ["Ga", 0.0, 0.0, 0.378], ["Ga", 0.1667, 0.3333, 0.378], ["Ga", 0.3333, 0.6667, 0.378], ["Ga", 0.3333, 0.1667, 0.378], ["Ga", 0.5, 0.5, 0.378], ["Ga", 0.6667, 0.8333, 0.378], ["Ga", 0.5, 0.0, 0.378], ["Ga", 0.6667, 0.3333, 0.378], ["Ga", 0.8333, 0.6667, 0.378], ["Ga", 0.8333, 0.1667, 0.378], ["N", 0.1667, 0.6667, 0.3643], ["N", 0.3333, 1.0, 0.3643], ["N", 0.1667, 0.1667, 0.3643], ["N", 0.3333, 0.5, 0.3643], ["N", 0.5, 0.8333, 0.3643], ["N", 0.5, 0.3333, 0.3643], ["N", 0.6667, 0.6667, 0.3643], ["N", 0.8333, 1.0, 0.3643], ["N", 0.6667, 0.1667, 0.3643], ["N", 0.8333, 0.5, 0.3643], ["N", 0.0, 0.8333, 0.3643], ["N", 1.0, 0.3333, 0.3643], ["H", 0.3333, 1.0, 0.3425], ["H", 0.1667, 0.1667, 0.3425], ["H", 0.3333, 0.5, 0.3425], ["H", 0.5, 0.8333, 0.3425], ["H", 0.6667, 0.6667, 0.3425], ["H", 0.6667, 0.1667, 0.3425], ["H", 0.8333, 0.5, 0.3425], ["H", 0.0, 0.8333, 0.3425], ["H", 1.0, 0.3333, 0.3425], ["Ga", 0.0038, 0.4948, 0.0003], ["Ga", 0.1649, 0.8245, 1.0], ["Ga", 0.0096, 0.9993, 0.9999], ["Ga", 0.1716, 0.337, 0.0039], ["Ga", 0.3343, 0.6647, 0.0004], ["Ga", 0.3414, 0.1726, 0.0002], ["Ga", 0.5065, 0.4998, 0.0004], ["Ga", 0.6664, 0.8355, 0.9968], ["Ga", 0.5005, 0.9993, 0.9976], ["Ga", 0.6763, 0.3326, 0.9997], ["Ga", 0.834, 0.6681, 0.0001], ["Ga", 0.8477, 0.1666, 0.0025], ["N", 0.169, 0.6624, 0.0143], ["N", 0.3339, 0.9989, 0.0121], ["N", 0.1728, 0.1682, 0.0143], ["N", 0.3425, 0.503, 0.0144], ["N", 0.5011, 0.8345, 0.0126], ["N", 0.5102, 0.3361, 0.0137], ["N", 0.6675, 0.6702, 0.0126], ["N", 0.8374, 0.9932, 0.0131], ["N", 0.6725, 0.1629, 0.0121], ["N", 0.8372, 0.5014, 0.0134], ["N", 0.0025, 0.8317, 0.0138], ["N", 0.0048, 0.3338, 0.0164], ["Ga", 0.1669, 0.666, 0.0558], ["Ga", 0.3335, 0.9995, 0.0548], ["Ga", 0.1672, 0.1661, 0.056], ["Ga", 0.3353, 0.5013, 0.0561], ["Ga", 0.5007, 0.8339, 0.0548], ["Ga", 0.5015, 0.334, 0.0557], ["Ga", 0.6668, 0.6679, 0.055], ["Ga", 0.8335, 0.9978, 0.0553], ["Ga", 0.6668, 0.1658, 0.0551], ["Ga", 0.8339, 0.5003, 0.0553], ["Ga", 0.0004, 0.8332, 0.0556], ["Ga", 0.0003, 0.3339, 0.0571], ["N", 0.0, 0.5, 0.0693], ["N", 0.1667, 0.8333, 0.0693], ["N", 0.0, 0.0, 0.0693], ["N", 0.1667, 0.3333, 0.0693], ["N", 0.3333, 0.6667, 0.0693], ["N", 0.3333, 0.1667, 0.0693], ["N", 0.5, 0.5, 0.0693], ["N", 0.6667, 0.8333, 0.0693], ["N", 0.5, 0.0, 0.0693], ["N", 0.6667, 0.3333, 0.0693], ["N", 0.8333, 0.6667, 0.0693], ["N", 0.8333, 0.1667, 0.0693], ["Ga", 0.0, 0.5, 0.1111], ["Ga", 0.1667, 0.8333, 0.1111], ["Ga", 0.0, 0.0, 0.1111], ["Ga", 0.1667, 0.3333, 0.1111], ["Ga", 0.3333, 0.6667, 0.1111], ["Ga", 0.3333, 0.1667, 0.1111], ["Ga", 0.5, 0.5, 0.1111], ["Ga", 0.6667, 0.8333, 0.1111], ["Ga", 0.5, 0.0, 0.1111], ["Ga", 0.6667, 0.3333, 0.1111], ["Ga", 0.8333, 0.6667, 0.1111], ["Ga", 0.8333, 0.1667, 0.1111], ["N", 0.1667, 0.6667, 0.1248], ["N", 0.3333, 1.0, 0.1248], ["N", 0.1667, 0.1667, 0.1248], ["N", 0.3333, 0.5, 0.1248], ["N", 0.5, 0.8333, 0.1248], ["N", 0.5, 0.3333, 0.1248], ["N", 0.6667, 0.6667, 0.1248], ["N", 0.8333, 1.0, 0.1248], ["N", 0.6667, 0.1667, 0.1248], ["N", 0.8333, 0.5, 0.1248], ["N", 0.0, 0.8333, 0.1248], ["N", 1.0, 0.3333, 0.1248], ["Ga", 0.1667, 0.6667, 0.1667], ["Ga", 0.3333, 1.0, 0.1667], ["Ga", 0.1667, 0.1667, 0.1667], ["Ga", 0.3333, 0.5, 0.1667], ["Ga", 0.5, 0.8333, 0.1667], ["Ga", 0.5, 0.3333, 0.1667], ["Ga", 0.6667, 0.6667, 0.1667], ["Ga", 0.8333, 1.0, 0.1667], ["Ga", 0.6667, 0.1667, 0.1667], ["Ga", 0.8333, 0.5, 0.1667], ["Ga", 0.0, 0.8333, 0.1667], ["Ga", 1.0, 0.3333, 0.1667], ["N", 0.0, 0.5, 0.1804], ["N", 0.1667, 0.8333, 0.1804], ["N", 0.0, 0.0, 0.1804], ["N", 0.1667, 0.3333, 0.1804], ["N", 0.3333, 0.6667, 0.1804], ["N", 0.3333, 0.1667, 0.1804], ["N", 0.5, 0.5, 0.1804], ["N", 0.6667, 0.8333, 0.1804], ["N", 0.5, 0.0, 0.1804], ["N", 0.6667, 0.3333, 0.1804], ["N", 0.8333, 0.6667, 0.1804], ["N", 0.8333, 0.1667, 0.1804], ["Ga", 0.0, 0.5, 0.2223], ["Ga", 0.1667, 0.8333, 0.2223], ["Ga", 0.0, 0.0, 0.2223], ["Ga", 0.1667, 0.3333, 0.2223], ["Ga", 0.3333, 0.6667, 0.2223], ["Ga", 0.3333, 0.1667, 0.2223], ["Ga", 0.5, 0.5, 0.2223], ["Ga", 0.6667, 0.8333, 0.2223], ["Ga", 0.5, 0.0, 0.2223], ["Ga", 0.6667, 0.3333, 0.2223], ["Ga", 0.8333, 0.6667, 0.2223], ["Ga", 0.8333, 0.1667, 0.2223], ["N", 0.1667, 0.6667, 0.236], ["N", 0.3333, 1.0, 0.236], ["N", 0.1667, 0.1667, 0.236], ["N", 0.3333, 0.5, 0.236], ["N", 0.5, 0.8333, 0.236], ["N", 0.5, 0.3333, 0.236], ["N", 0.6667, 0.6667, 0.236], ["N", 0.8333, 1.0, 0.236], ["N", 0.6667, 0.1667, 0.236], ["N", 0.8333, 0.5, 0.236], ["N", 0.0, 0.8333, 0.236], ["N", 1.0, 0.3333, 0.236], ["H", 0.3333, 1.0, 0.2578], ["H", 0.1667, 0.1667, 0.2578], ["H", 0.3333, 0.5, 0.2578], ["H", 0.5, 0.8333, 0.2578], ["H", 0.6667, 0.6667, 0.2578], ["H", 0.6667, 0.1667, 0.2578], ["H", 0.8333, 0.5, 0.2578], ["H", 0.0, 0.8333, 0.2578], ["H", 1.0, 0.3333, 0.2578], ["O", 0.6836, 0.3189, 0.9592], ["O", 0.6488, 0.8449, 0.9567], ["O", 0.5365, 0.2459, 0.8462], ["La", 0.8298, 0.188, 0.7273], ["Zr", 0.0718, 0.7451, 0.8005], ["Zr", 0.6124, 0.6862, 0.6654], ["O", 0.8045, 0.6775, 0.6421], ["O", 0.0451, 0.0297, 0.7442], ["La", 0.7636, 0.4189, 0.8602], ["La", 0.7377, 0.0546, 0.8026], ["Zr", 0.8525, 0.0169, 0.6626], ["O", 0.971, 0.1706, 0.6898], ["O", 0.3367, 0.6516, 0.9602], ["O", 0.179, 0.4448, 0.807], ["O", 0.6851, 0.0087, 0.6895], ["O", 0.1842, 0.3573, 0.9648], ["O", 0.3279, 0.8553, 0.9047], ["O", 0.0271, 0.4489, 0.7126], ["O", 0.8507, 0.264, 0.8329], ["La", 0.5029, 0.8556, 0.7215], ["La", 0.5066, 0.7399, 0.8599], ["O", 0.9633, 0.7565, 0.8374], ["N", 0.4787, 0.004, 0.6421], ["La", 0.38, 0.0606, 0.8102], ["La", 0.3404, 0.2835, 0.8657], ["La", 0.1862, 0.5949, 0.6756], ["O", 0.6721, 0.8524, 0.6389], ["O", 0.6887, 0.5029, 0.9085], ["O", 0.6323, 0.5533, 0.6948], ["O", 0.9528, 0.219, 0.772], ["N", 0.4656, 0.6506, 0.9098], ["O", 0.1449, 0.9792, 0.6886], ["La", 0.982, 0.9917, 0.87], ["Zr", 0.5504, 0.3421, 0.9352], ["La", 0.7212, 0.7297, 0.9225], ["O", 0.9432, 0.7408, 0.7155], ["O", 0.0969, 0.2275, 0.8506], ["N", 0.4076, 0.2859, 0.711], ["La", 0.1659, 0.1962, 0.7108], ["La", 0.4271, 0.489, 0.8004], ["O", 0.4934, 0.992, 0.9571], ["O", 0.0622, 0.0226, 0.9602], ["O", 0.145, 0.7953, 0.9609], ["O", 0.8608, 0.7079, 0.7801], ["N", 0.569, 0.4408, 0.7596], ["Zr", 0.3008, 0.9754, 0.6624], ["O", 0.0048, 0.8248, 0.9034], ["O", 0.3732, 0.1978, 0.9612], ["O", 0.4068, 0.5081, 0.8485], ["La", 0.0958, 0.1355, 0.7923], ["O", 0.9932, 0.4722, 0.9618], ["O", 0.1576, 0.9511, 0.7875], ["O", 0.682, 0.3207, 0.6392], ["Zr", 0.7579, 0.4917, 0.7824], ["Zr", 0.4592, 0.8156, 0.9317], ["O", 0.8235, 0.1548, 0.6377], ["La", 0.2489, 0.9926, 0.9352], ["O", 0.4322, 0.0597, 0.7559], ["O", 0.5, 0.5254, 0.6384], ["N", 0.7648, 0.3525, 0.7531], ["Zr", 0.5445, 0.2494, 0.737], ["Zr", 0.4745, 0.4933, 0.7284], ["Zr", 0.9692, 0.7961, 0.6695], ["O", 0.2404, 0.3108, 0.9133], ["La", 0.9536, 0.6036, 0.9358], ["O", 0.6079, 0.9449, 0.9017], ["O", 0.7196, 0.2583, 0.8949], ["O", 0.1499, 0.8348, 0.6386], ["Zr", 0.7761, 0.7433, 0.8236], ["Zr", 0.3462, 0.492, 0.9377], ["O", 0.5639, 0.6991, 0.7409], ["O", 0.0293, 0.5156, 0.8673], ["O", 0.3036, 0.8485, 0.6962], ["O", 0.4442, 0.6664, 0.6873], ["La", 0.8096, 0.8219, 0.7404], ["O", 0.7005, 0.9816, 0.7522], ["O", 0.5082, 0.4906, 0.9576], ["O", 0.5445, 0.9812, 0.8318], ["O", 0.9289, 0.0957, 0.9085], ["O", 0.9487, 0.5277, 0.801], ["O", 0.6797, 0.5223, 0.8203], ["O", 0.3236, 0.2468, 0.8095], ["La", 0.1379, 0.7745, 0.8707], ["O", 0.9046, 0.1702, 0.9646], ["O", 0.9959, 0.6248, 0.6714], ["O", 0.3249, 0.1577, 0.642], ["La", 0.7369, 0.1379, 0.9333], ["O", 0.7386, 0.7799, 0.8652], ["Zr", 0.05, 0.3776, 0.8412], ["La", 0.1798, 0.9012, 0.736], ["La", 0.0824, 0.4686, 0.7643], ["O", 0.597, 0.736, 0.812], ["O", 0.2757, 0.4163, 0.7447], ["La", 0.5149, 0.069, 0.8764], ["O", 0.2385, 0.8092, 0.8255], ["O", 0.8226, 0.6713, 0.9606], ["O", 0.2204, 0.0309, 0.8617], ["O", 0.887, 0.9638, 0.8163], ["O", 0.1517, 0.7123, 0.7622], ["O", 0.4369, 0.1977, 0.9063], ["O", 0.808, 0.8404, 0.6867], ["La", 0.8431, 0.4977, 0.7065], ["La", 0.5151, 0.3474, 0.6645], ["N", 0.1666, 0.5052, 0.6279], ["Zr", 0.657, 0.1445, 0.6609], ["Zr", 0.0644, 0.1818, 0.9406], ["N", 0.6389, 0.2414, 0.6978], ["O", 0.9843, 0.9754, 0.6407]]}, "structure_after_r2scan": {"lattice_angstrom": [[9.567, 5.524, 0.0], [-9.567, 5.524, 0.0], [0.0, 0.0, 46.738]], "sites_fractional": [["Ga", 0.0166, 0.5022, 0.6017], ["Ga", 0.1604, 0.8333, 0.5976], ["Ga", 0.9977, 0.0003, 0.6012], ["Ga", 0.1646, 0.3539, 0.6016], ["Ga", 0.3139, 0.6495, 0.6006], ["Ga", 0.328, 0.1653, 0.6009], ["Ga", 0.4998, 0.5031, 0.5984], ["Ga", 0.6616, 0.8336, 0.5996], ["Ga", 0.4915, 0.996, 0.6014], ["Ga", 0.6703, 0.3339, 0.6006], ["Ga", 0.8291, 0.6678, 0.6025], ["Ga", 0.8284, 0.1647, 0.5983], ["N", 0.1644, 0.6724, 0.5845], ["N", 0.3284, 0.001, 0.5861], ["N", 0.1632, 0.1752, 0.5893], ["N", 0.3358, 0.4996, 0.5845], ["N", 0.4884, 0.8256, 0.5882], ["N", 0.5002, 0.3331, 0.5878], ["N", 0.6667, 0.6688, 0.5862], ["N", 0.8306, 0.9987, 0.5864], ["N", 0.6603, 0.1627, 0.5864], ["N", 0.8408, 0.5038, 0.5894], ["N", 0.9937, 0.8338, 0.5866], ["N", 0.9918, 0.3289, 0.5852], ["Ga", 0.1665, 0.6672, 0.5438], ["Ga", 0.3333, 0.0003, 0.5447], ["Ga", 0.1661, 0.1686, 0.5461], ["Ga", 0.3336, 0.4999, 0.5438], ["Ga", 0.4976, 0.8318, 0.5457], ["Ga", 0.4999, 0.3329, 0.5453], ["Ga", 0.6673, 0.6673, 0.5447], ["Ga", 0.8334, 0.9998, 0.5448], ["Ga", 0.6655, 0.166, 0.5448], ["Ga", 0.8357, 0.5013, 0.5462], ["Ga", 0.9984, 0.833, 0.5449], ["Ga", 0.9992, 0.333, 0.5442], ["N", 0.0, 0.5, 0.531], ["N", 0.1667, 0.8333, 0.531], ["N", 0.0, 0.0, 0.531], ["N", 0.1667, 0.3333, 0.531], ["N", 0.3333, 0.6667, 0.531], ["N", 0.3333, 0.1667, 0.531], ["N", 0.5, 0.5, 0.531], ["N", 0.6667, 0.8333, 0.531], ["N", 0.5, 0.0, 0.531], ["N", 0.6667, 0.3333, 0.531], ["N", 0.8333, 0.6667, 0.531], ["N", 0.8333, 0.1667, 0.531], ["Ga", 0.0, 0.5, 0.4892], ["Ga", 0.1667, 0.8333, 0.4892], ["Ga", 0.0, 0.0, 0.4892], ["Ga", 0.1667, 0.3333, 0.4892], ["Ga", 0.3333, 0.6667, 0.4892], ["Ga", 0.3333, 0.1667, 0.4892], ["Ga", 0.5, 0.5, 0.4892], ["Ga", 0.6667, 0.8333, 0.4892], ["Ga", 0.5, 0.0, 0.4892], ["Ga", 0.6667, 0.3333, 0.4892], ["Ga", 0.8333, 0.6667, 0.4892], ["Ga", 0.8333, 0.1667, 0.4892], ["N", 0.1667, 0.6667, 0.4755], ["N", 0.3333, 1.0, 0.4755], ["N", 0.1667, 0.1667, 0.4755], ["N", 0.3333, 0.5, 0.4755], ["N", 0.5, 0.8333, 0.4755], ["N", 0.5, 0.3333, 0.4755], ["N", 0.6667, 0.6667, 0.4755], ["N", 0.8333, 1.0, 0.4755], ["N", 0.6667, 0.1667, 0.4755], ["N", 0.8333, 0.5, 0.4755], ["N", 0.0, 0.8333, 0.4755], ["N", 1.0, 0.3333, 0.4755], ["Ga", 0.1667, 0.6667, 0.4336], ["Ga", 0.3333, 1.0, 0.4336], ["Ga", 0.1667, 0.1667, 0.4336], ["Ga", 0.3333, 0.5, 0.4336], ["Ga", 0.5, 0.8333, 0.4336], ["Ga", 0.5, 0.3333, 0.4336], ["Ga", 0.6667, 0.6667, 0.4336], ["Ga", 0.8333, 1.0, 0.4336], ["Ga", 0.6667, 0.1667, 0.4336], ["Ga", 0.8333, 0.5, 0.4336], ["Ga", 0.0, 0.8333, 0.4336], ["Ga", 1.0, 0.3333, 0.4336], ["N", 0.0, 0.5, 0.4199], ["N", 0.1667, 0.8333, 0.4199], ["N", 0.0, 0.0, 0.4199], ["N", 0.1667, 0.3333, 0.4199], ["N", 0.3333, 0.6667, 0.4199], ["N", 0.3333, 0.1667, 0.4199], ["N", 0.5, 0.5, 0.4199], ["N", 0.6667, 0.8333, 0.4199], ["N", 0.5, 0.0, 0.4199], ["N", 0.6667, 0.3333, 0.4199], ["N", 0.8333, 0.6667, 0.4199], ["N", 0.8333, 0.1667, 0.4199], ["Ga", 0.0, 0.5, 0.378], ["Ga", 0.1667, 0.8333, 0.378], ["Ga", 0.0, 0.0, 0.378], ["Ga", 0.1667, 0.3333, 0.378], ["Ga", 0.3333, 0.6667, 0.378], ["Ga", 0.3333, 0.1667, 0.378], ["Ga", 0.5, 0.5, 0.378], ["Ga", 0.6667, 0.8333, 0.378], ["Ga", 0.5, 0.0, 0.378], ["Ga", 0.6667, 0.3333, 0.378], ["Ga", 0.8333, 0.6667, 0.378], ["Ga", 0.8333, 0.1667, 0.378], ["N", 0.1667, 0.6667, 0.3643], ["N", 0.3333, 1.0, 0.3643], ["N", 0.1667, 0.1667, 0.3643], ["N", 0.3333, 0.5, 0.3643], ["N", 0.5, 0.8333, 0.3643], ["N", 0.5, 0.3333, 0.3643], ["N", 0.6667, 0.6667, 0.3643], ["N", 0.8333, 1.0, 0.3643], ["N", 0.6667, 0.1667, 0.3643], ["N", 0.8333, 0.5, 0.3643], ["N", 0.0, 0.8333, 0.3643], ["N", 1.0, 0.3333, 0.3643], ["H", 0.3333, 1.0, 0.3425], ["H", 0.1667, 0.1667, 0.3425], ["H", 0.3333, 0.5, 0.3425], ["H", 0.5, 0.8333, 0.3425], ["H", 0.6667, 0.6667, 0.3425], ["H", 0.6667, 0.1667, 0.3425], ["H", 0.8333, 0.5, 0.3425], ["H", 0.0, 0.8333, 0.3425], ["H", 1.0, 0.3333, 0.3425], ["Ga", 0.0016, 0.4953, 0.9994], ["Ga", 0.1636, 0.8246, 0.9997], ["Ga", 0.0081, 0.9989, 1.0], ["Ga", 0.1695, 0.337, 0.0036], ["Ga", 0.3329, 0.6647, 0.0006], ["Ga", 0.3386, 0.1718, 0.0001], ["Ga", 0.5039, 0.4999, 0.0004], ["Ga", 0.6645, 0.8347, 0.9975], ["Ga", 0.499, 0.9993, 0.9979], ["Ga", 0.6743, 0.3325, 0.9998], ["Ga", 0.8332, 0.6692, 0.0002], ["Ga", 0.8461, 0.166, 0.002], ["N", 0.1669, 0.6619, 0.0141], ["N", 0.3326, 0.999, 0.0124], ["N", 0.171, 0.1687, 0.0144], ["N", 0.3402, 0.5025, 0.0145], ["N", 0.4994, 0.8345, 0.0131], ["N", 0.5082, 0.3358, 0.0137], ["N", 0.6658, 0.6693, 0.013], ["N", 0.8366, 0.9934, 0.0133], ["N", 0.6718, 0.1631, 0.0123], ["N", 0.8358, 0.5016, 0.0133], ["N", 0.0021, 0.8321, 0.0141], ["N", 0.0028, 0.3345, 0.016], ["Ga", 0.1664, 0.6658, 0.0555], ["Ga", 0.3332, 0.9995, 0.0547], ["Ga", 0.1671, 0.1664, 0.0559], ["Ga", 0.3349, 0.5011, 0.0561], ["Ga", 0.5003, 0.8339, 0.0549], ["Ga", 0.5013, 0.334, 0.0555], ["Ga", 0.6666, 0.6676, 0.055], ["Ga", 0.8334, 0.9979, 0.0552], ["Ga", 0.6668, 0.1657, 0.0549], ["Ga", 0.8339, 0.5004, 0.0551], ["Ga", 0.0004, 0.8332, 0.0555], ["Ga", 0.0001, 0.3342, 0.0567], ["N", 0.0, 0.5, 0.0693], ["N", 0.1667, 0.8333, 0.0693], ["N", 0.0, 0.0, 0.0693], ["N", 0.1667, 0.3333, 0.0693], ["N", 0.3333, 0.6667, 0.0693], ["N", 0.3333, 0.1667, 0.0693], ["N", 0.5, 0.5, 0.0693], ["N", 0.6667, 0.8333, 0.0693], ["N", 0.5, 0.0, 0.0693], ["N", 0.6667, 0.3333, 0.0693], ["N", 0.8333, 0.6667, 0.0693], ["N", 0.8333, 0.1667, 0.0693], ["Ga", 0.0, 0.5, 0.1111], ["Ga", 0.1667, 0.8333, 0.1111], ["Ga", 0.0, 0.0, 0.1111], ["Ga", 0.1667, 0.3333, 0.1111], ["Ga", 0.3333, 0.6667, 0.1111], ["Ga", 0.3333, 0.1667, 0.1111], ["Ga", 0.5, 0.5, 0.1111], ["Ga", 0.6667, 0.8333, 0.1111], ["Ga", 0.5, 0.0, 0.1111], ["Ga", 0.6667, 0.3333, 0.1111], ["Ga", 0.8333, 0.6667, 0.1111], ["Ga", 0.8333, 0.1667, 0.1111], ["N", 0.1667, 0.6667, 0.1248], ["N", 0.3333, 1.0, 0.1248], ["N", 0.1667, 0.1667, 0.1248], ["N", 0.3333, 0.5, 0.1248], ["N", 0.5, 0.8333, 0.1248], ["N", 0.5, 0.3333, 0.1248], ["N", 0.6667, 0.6667, 0.1248], ["N", 0.8333, 1.0, 0.1248], ["N", 0.6667, 0.1667, 0.1248], ["N", 0.8333, 0.5, 0.1248], ["N", 0.0, 0.8333, 0.1248], ["N", 1.0, 0.3333, 0.1248], ["Ga", 0.1667, 0.6667, 0.1667], ["Ga", 0.3333, 1.0, 0.1667], ["Ga", 0.1667, 0.1667, 0.1667], ["Ga", 0.3333, 0.5, 0.1667], ["Ga", 0.5, 0.8333, 0.1667], ["Ga", 0.5, 0.3333, 0.1667], ["Ga", 0.6667, 0.6667, 0.1667], ["Ga", 0.8333, 1.0, 0.1667], ["Ga", 0.6667, 0.1667, 0.1667], ["Ga", 0.8333, 0.5, 0.1667], ["Ga", 0.0, 0.8333, 0.1667], ["Ga", 1.0, 0.3333, 0.1667], ["N", 0.0, 0.5, 0.1804], ["N", 0.1667, 0.8333, 0.1804], ["N", 0.0, 0.0, 0.1804], ["N", 0.1667, 0.3333, 0.1804], ["N", 0.3333, 0.6667, 0.1804], ["N", 0.3333, 0.1667, 0.1804], ["N", 0.5, 0.5, 0.1804], ["N", 0.6667, 0.8333, 0.1804], ["N", 0.5, 0.0, 0.1804], ["N", 0.6667, 0.3333, 0.1804], ["N", 0.8333, 0.6667, 0.1804], ["N", 0.8333, 0.1667, 0.1804], ["Ga", 0.0, 0.5, 0.2223], ["Ga", 0.1667, 0.8333, 0.2223], ["Ga", 0.0, 0.0, 0.2223], ["Ga", 0.1667, 0.3333, 0.2223], ["Ga", 0.3333, 0.6667, 0.2223], ["Ga", 0.3333, 0.1667, 0.2223], ["Ga", 0.5, 0.5, 0.2223], ["Ga", 0.6667, 0.8333, 0.2223], ["Ga", 0.5, 0.0, 0.2223], ["Ga", 0.6667, 0.3333, 0.2223], ["Ga", 0.8333, 0.6667, 0.2223], ["Ga", 0.8333, 0.1667, 0.2223], ["N", 0.1667, 0.6667, 0.236], ["N", 0.3333, 1.0, 0.236], ["N", 0.1667, 0.1667, 0.236], ["N", 0.3333, 0.5, 0.236], ["N", 0.5, 0.8333, 0.236], ["N", 0.5, 0.3333, 0.236], ["N", 0.6667, 0.6667, 0.236], ["N", 0.8333, 1.0, 0.236], ["N", 0.6667, 0.1667, 0.236], ["N", 0.8333, 0.5, 0.236], ["N", 0.0, 0.8333, 0.236], ["N", 1.0, 0.3333, 0.236], ["H", 0.3333, 1.0, 0.2578], ["H", 0.1667, 0.1667, 0.2578], ["H", 0.3333, 0.5, 0.2578], ["H", 0.5, 0.8333, 0.2578], ["H", 0.6667, 0.6667, 0.2578], ["H", 0.6667, 0.1667, 0.2578], ["H", 0.8333, 0.5, 0.2578], ["H", 0.0, 0.8333, 0.2578], ["H", 1.0, 0.3333, 0.2578], ["O", 0.6775, 0.319, 0.9595], ["O", 0.6426, 0.8419, 0.9581], ["O", 0.5654, 0.2331, 0.8395], ["La", 0.8084, 0.1891, 0.7276], ["Zr", 0.0559, 0.7445, 0.8003], ["Zr", 0.618, 0.6817, 0.6646], ["O", 0.8049, 0.6812, 0.6417], ["O", 0.0569, 0.0282, 0.7454], ["La", 0.7989, 0.4033, 0.8516], ["La", 0.7249, 0.0485, 0.8062], ["Zr", 0.8498, 0.018, 0.6633], ["O", 0.962, 0.1591, 0.6924], ["O", 0.3337, 0.6519, 0.9607], ["O", 0.1657, 0.4123, 0.8038], ["O", 0.6804, 0.0118, 0.6899], ["O", 0.1781, 0.3565, 0.9647], ["O", 0.3277, 0.8516, 0.9047], ["O", 0.0186, 0.4416, 0.7134], ["O", 0.893, 0.264, 0.8319], ["La", 0.5025, 0.855, 0.7214], ["La", 0.4889, 0.7337, 0.8607], ["O", 0.9565, 0.7578, 0.8396], ["N", 0.4799, 0.0017, 0.6418], ["La", 0.3726, 0.0509, 0.8102], ["La", 0.3505, 0.2811, 0.8637], ["La", 0.1777, 0.5868, 0.6774], ["O", 0.6685, 0.8502, 0.6393], ["O", 0.6848, 0.5108, 0.9126], ["O", 0.6345, 0.5481, 0.694], ["O", 0.9858, 0.225, 0.7608], ["N", 0.4624, 0.652, 0.9105], ["O", 0.1464, 0.969, 0.6874], ["La", 0.9737, 0.9797, 0.8709], ["Zr", 0.5446, 0.3457, 0.9362], ["La", 0.7106, 0.7313, 0.9231], ["O", 0.9369, 0.7414, 0.716], ["O", 0.1112, 0.206, 0.8514], ["N", 0.3883, 0.2991, 0.7128], ["La", 0.1481, 0.2328, 0.7209], ["La", 0.4131, 0.4879, 0.7973], ["O", 0.4907, 0.9933, 0.9577], ["O", 0.0606, 0.0209, 0.9609], ["O", 0.1447, 0.7957, 0.9608], ["O", 0.8458, 0.7106, 0.782], ["N", 0.5601, 0.4526, 0.7596], ["Zr", 0.2963, 0.9636, 0.6616], ["O", 0.029, 0.8435, 0.9029], ["O", 0.3672, 0.1968, 0.9612], ["O", 0.3315, 0.4905, 0.8496], ["La", 0.0885, 0.1335, 0.7951], ["O", 0.9843, 0.4726, 0.9609], ["O", 0.1472, 0.9516, 0.7903], ["O", 0.6718, 0.3224, 0.64], ["Zr", 0.738, 0.4923, 0.7823], ["Zr", 0.4573, 0.819, 0.9328], ["O", 0.8233, 0.1597, 0.6386], ["La", 0.2467, 0.9895, 0.9344], ["O", 0.4182, 0.0688, 0.7558], ["O", 0.4985, 0.5211, 0.6381], ["N", 0.7516, 0.3554, 0.7532], ["Zr", 0.5271, 0.2568, 0.7369], ["Zr", 0.4766, 0.5147, 0.7263], ["Zr", 0.9688, 0.7991, 0.6703], ["O", 0.2411, 0.3079, 0.9137], ["La", 0.9425, 0.6035, 0.9347], ["O", 0.6078, 0.949, 0.9039], ["O", 0.7355, 0.2662, 0.8926], ["O", 0.1467, 0.8252, 0.6378], ["Zr", 0.7622, 0.7344, 0.8255], ["Zr", 0.3387, 0.4914, 0.9374], ["O", 0.5818, 0.7179, 0.7417], ["O", 0.0531, 0.5162, 0.8662], ["O", 0.3032, 0.8379, 0.6957], ["O", 0.4489, 0.6513, 0.6898], ["La", 0.8214, 0.8388, 0.7411], ["O", 0.6865, 0.9958, 0.7566], ["O", 0.4994, 0.4912, 0.9586], ["O", 0.5363, 0.9553, 0.8354], ["O", 0.928, 0.0893, 0.9088], ["O", 0.9279, 0.525, 0.8027], ["O", 0.6663, 0.5176, 0.8219], ["O", 0.326, 0.2496, 0.8101], ["La", 0.1464, 0.7724, 0.8691], ["O", 0.9012, 0.1668, 0.9643], ["O", 0.9942, 0.6258, 0.6725], ["O", 0.3177, 0.1429, 0.6405], ["La", 0.7401, 0.1487, 0.9323], ["O", 0.7284, 0.778, 0.8669], ["Zr", 0.1035, 0.3856, 0.8443], ["La", 0.1821, 0.9083, 0.7353], ["La", 0.0645, 0.4691, 0.7659], ["O", 0.5776, 0.7183, 0.815], ["O", 0.2927, 0.4658, 0.7467], ["La", 0.5182, 0.0745, 0.8765], ["O", 0.2257, 0.7921, 0.8232], ["O", 0.825, 0.6792, 0.9612], ["O", 0.2661, 0.034, 0.8589], ["O", 0.872, 0.9569, 0.8173], ["O", 0.1296, 0.7099, 0.7623], ["O", 0.4432, 0.2054, 0.9057], ["O", 0.8052, 0.8397, 0.6867], ["La", 0.8321, 0.5003, 0.7061], ["La", 0.4873, 0.3324, 0.6658], ["N", 0.1675, 0.5053, 0.6284], ["Zr", 0.6513, 0.1476, 0.6608], ["Zr", 0.0628, 0.1783, 0.9407], ["N", 0.6106, 0.2323, 0.6978], ["O", 0.982, 0.9783, 0.6409]]}, "definitions": "The barrier for holes is the channel's valence edge less the insulator's, and that for electrons is the insulator's conduction edge less the channel's. By our own rule, the glass's valence edge passes over one filled level for every 20 anions, which in oxides usually puts it 0.2 to 0.7 eV under the highest, and with nitrogen can put it further. Its conduction edge passes over up to as many empty levels that are spread over fewer than ten atoms.", "run_times": ["r²SCAN and HSE06 on the channel's crystal (4 atoms): 11 s on 16 vCPUs (Intel Xeon).", "melt, quench and vibrations of the glass with PET-MAD, 6 runs (97 atoms): 1,622 to 1,742 s each on 4 vCPUs (AMD EPYC).", "r²SCAN relaxation of the glass in the DFT code, 6 runs (97 atoms): 232 to 1,474 s each on 16 vCPUs (AMD EPYC, Intel Xeon).", "levels of the glass in the DFT code, once with HSE06 and twice with dielectric-dependent PBE0, 6 runs (97 atoms): 273 to 1,194 s each on 16 vCPUs (AMD EPYC, Intel Xeon).", "melt and quench of the insulator on the channel with PET-MAD, 10 runs (276 atoms): 1,231 to 2,625 s each on 16 vCPUs (AMD EPYC).", "r²SCAN relaxation of the stack in the DFT code, 10 runs (366 atoms): 362 to 1,132 s each on 16 vCPUs (AMD EPYC, Intel Xeon)."]}